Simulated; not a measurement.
{"formula": "Ca4Ni2RhC5", "space_group": "C2/m", "property": "orbital make-up of the electronic states", "method": {"name": "r²SCAN, with Löwdin's projections of the states", "program": "our DFT code", "known_error": "In our tests on 61 crystals, our DFT code and VASP agreed within 0.05 eV on a centre and 1 point on a share nine times in ten, but another choice of orbitals often changes a share by 10 to 60% of itself, and typically moves a centre by 0.1 eV, or by 0.3 for an early metal's d and 0.7 for a metal's p."}, "notes": ["Our DFT code projects the states on free atoms' orbitals, made orthogonal by Löwdin's method, and our own script averages over energy, so counts and shares are approximate.", "A shell's centre is the mean energy of the middle 80% of its filled states, over all its element's atoms, and its marks are the means around their 10% and 90% points. Its count includes its share of the bonds, so a formally empty shell has one too.", "Energies are from the Fermi level, and states are counted down to −12 eV, or −17 for C 2p. A shell may have gaps between its marks, so its centre is a mean and needn't be a level. Weight in a distant band can pull a mark far out, and the centre too.", "Densities of states are of both spins, and are converged to about 5%, except beside narrow peaks and in dips. Those at the Fermi level are averaged over about 0.1 eV, so beside a steep edge they take in its tail.", "The rest of the states lies in shells that aren't named, such as most elements' outer s, or in no orbital, as between the atoms. Most metals' empty p shells aren't projected on, so their neighbours' counts and shares take in part of that weight.", "The empty d shell of Ca is projected on for the shares, and not for the counts.", "The d shell of Ca is wide enough to take in part of the neighbours' states, so its weight at the Fermi level can be too high."], "values": {"filled_shells": {"Ni 3d": {"electrons_per_atom": 8.8, "centre_eV": -1.95, "lower_mark_eV": -4.1, "upper_mark_eV": -0.9}, "Rh 4d": {"electrons_per_atom": 8.2, "centre_eV": -2.28, "lower_mark_eV": -5.0, "upper_mark_eV": -0.7}, "C 2p": {"electrons_per_atom": 3.5, "centre_eV": -4.58, "lower_mark_eV": -8.7, "upper_mark_eV": -1.6}}, "states_at_the_fermi_level_per_eV_per_atom": 0.21, "mean_states_per_eV_per_atom_in_ranges_from_the_fermi_level": {"−1.5 to 0 eV": 0.58, "−0.3 to 0 eV": 0.39, "0 to 0.3 eV": 0.093, "0 to 1.5 eV": 0.29}, "shares_at_the_fermi_level_percent": {"C 2p": 32, "Ni 3d": 22, "Ca 3d": 17, "Rh 4d": 12, "the rest": 17}, "states_at_the_fermi_level_per_eV_per_atom_of_its_element": {"Ca 3d": 0.1, "Ni 3d": 0.27, "Rh 4d": 0.3, "C 2p": 0.16}}, "structure": {"cell": {"a": 11.033, "b": 3.918, "c": 9.66, "beta": 113.18}, "sites": [["Ca", "4i", 0.0991, 0, 0.3938], ["Ca", "4i", 0.2526, 0, 0.8365], ["Ni", "4i", 0.4577, 0, 0.1651], ["Rh", "2a", 0, 0, 0], ["C", "2b", 0, 0.5, 0], ["C", "4i", 0.3263, 0, 0.3908], ["C", "4i", 0.3967, 0, 0.3113]], "relaxed_in": "r²SCAN", "starting_structure": "a calculated one, made by putting other elements into a structure from the Materials Project or the Crystallography Open Database and relaxing it with the learned potential PET-OMat"}, "ground_state": {"method": "r²SCAN", "program": "our DFT code", "energy_above_hull_meV_per_atom": 20, "magnetic_order": "none"}, "notes_on_the_results": {"notes": ["Within 1.5 eV of the Fermi level the density of states, per eV and atom and averaged over about 0.1 eV, is highest (1.42) at the lower end of that range. Within 1.5 eV of the Fermi level it is lowest (0.078) at +0.20 eV."]}, "run_times": {"this_property": ["Our DFT code, r²SCAN single point with density of states, 2 runs (12 atoms, 10×10×10 k-mesh, 18×18×18 k-mesh for the density of states): 1.8 to 2.0 min each on 16 vCPUs (AMD EPYC).", "Of these, the runs added for the analysis of the shells (methods run: r²SCAN) used 29 vCPU-minutes.", "Of these, the runs added for the analysis of the Fermi level (methods run: r²SCAN) used 33 vCPU-minutes.", "A calculation may also rest on runs that weren't added for it."]}}